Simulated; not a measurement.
{"formula": "NiCo2O4", "space_group": "Imma", "property": "electric field gradients and quadrupole couplings", "method": {"name": "r²SCAN+U (U = 2.4 eV on Ni and 2.3 eV on Co)", "program": "our DFT code", "known_error": "In our tests on 74 crystals, none a known magnet or with a U, 83 quadrupole couplings lay typically 10% from the measured ones, but small ones can be far off, and in four salts with nearly degenerate d orbitals Fe's Mössbauer splittings were mostly 1.6 to 3 times too large."}, "notes": ["The gradients are for atoms at rest. Vzz is the tensor's principal value of largest size. A coupling is the size of eQVzz/h, for the isotope's tabulated quadrupole moment Q (Stone, IAEA, INDC(NDS)-0833, 2021). A site's number counts its element's sites in the structure's order.", "The gradient at Ni is less sure than the known error says. In our repeats of gradients over 0.3 × 10²¹ V/m² that passed our other checks, our DFT code's and VASP's sizes differed by over a quarter at 17 of 48 sites of Ni and 12 of 44 of Ir, against 4% of all others.", "The remaining notes are on the crystal's structure and ground state.", "In our tests on oxides of divalent Mn or Ni, the gap in r²SCAN with a U was mostly too narrow, by up to 1.8 eV.", "r²SCAN+U can choose the wrong magnetic order, or give one to a crystal that really has none."], "caution": "The crystal's structure or ground state is in some doubt; see the notes after the results.", "values": {"sites": {"Ni": {"Vzz_1e21_V_per_m2": 6.35, "asymmetry": 0.62, "isotope": "61Ni", "quadrupole_coupling_size_MHz": 24.9, "highest_NQR_line_MHz": 13.2}, "Co1": {"Vzz_1e21_V_per_m2": -2.1, "asymmetry": 0.34, "Vzz_axis": "towards a neighbouring O", "isotope": "59Co", "quadrupole_coupling_size_MHz": 21.4, "highest_NQR_line_MHz": 4.52}, "Co2": {"Vzz_1e21_V_per_m2": 0.95, "asymmetry": 0.13, "isotope": "59Co", "quadrupole_coupling_size_MHz": 9.61, "highest_NQR_line_MHz": 2.06}, "O1": {"Vzz_1e21_V_per_m2": -0.3, "asymmetry": 0.59, "isotope": "17O", "quadrupole_coupling_size_MHz": 0.188, "highest_NQR_line_MHz": 0.053}, "O2": {"Vzz_1e21_V_per_m2": -0.9, "asymmetry": 0.52, "isotope": "17O", "quadrupole_coupling_size_MHz": 0.556, "highest_NQR_line_MHz": 0.159}}}, "structure": {"cell": {"a": 5.682, "b": 5.911, "c": 7.805}, "sites": [["Ni", "4e", 0, 0.25, 0.6383], ["Co", "4a", 0, 0, 0], ["Co", "4c", 0.25, 0.25, 0.25], ["O", "8h", 0, 0.0377, 0.2427], ["O", "8i", 0.2207, 0.25, 0.0058]], "relaxed_in": "r²SCAN+U (U = 2.4 eV on Ni and 2.3 eV on Co)", "starting_structure": "a calculated one from the Materials Project"}, "ground_state": {"method": "r²SCAN+U", "program": "our DFT code", "energy_above_hull_meV_per_atom": 20, "magnetic_order": "antiferromagnetic"}, "notes_on_the_results": {"notes": ["By Löwdin's projections, Co1's d orbitals hold 7.26 electrons, and dxy + dx²−y² − (dxz + dyz)/2 − dz² is −0.02, with z along the axis of Vzz; Co2's d orbitals hold 7.27 electrons, and dxy + dx²−y² − (dxz + dyz)/2 − dz² is −0.01, with z along the axis of Vzz. These counts move charge from anions to cations, so they compare only between sites with like neighbours, and to about 0.03 electron. A positive imbalance makes Vzz more positive, but uneven p orbitals, which aren't counted, often outweigh it.", "The gradients are those of the magnetic state, whose order, uneven filling of the orbitals or slight distortion can give a site a gradient or an asymmetry that the structure's symmetry forbids. Where it makes a site's atoms differ, the largest is given. Vzz runs from +0.87 to +0.95 at Co2 and from −0.90 to −0.77 at O2. An NQR line leaves out the hyperfine field of that order, which would split it.", "The remaining notes are on the crystal's structure and ground state.", "The crystal's relaxation began in space group P-1 with 14 atoms in the primitive cell, and ended within 0.03 Å of the higher symmetry of space group Imma.", "The electrons with a U may settle in several states, and this is the lowest that a search found in this cell."]}, "run_times": {"this_property": ["Our DFT code, r²SCAN+U single point with electric field gradients (28 atoms, 192 k-points, spin-polarised): 5.0 min on 16 vCPUs (Intel Xeon).", "Our DFT code, r²SCAN+U single point (28 atoms, 192 k-points, spin-polarised): 3.6 min on 16 vCPUs (Intel Xeon).", "Together these used 2.3 vCPU-hours."]}}